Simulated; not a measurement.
{"formula": "MoAl5", "space_group": "P321", "property": "surface energy and work function", "of": {"face": "(1 0 -1 1)", "terminations": ["3 Al (out of 7 Al), with 2 Al at 0.29 Å beneath it as cut", "4 Al (out of 7 Al), with 2 Al at 0.30 Å beneath it as cut"]}, "method": {"name": "r²SCAN on a slab", "program": "dft", "known_error": "In our r²SCAN tests, work functions were 0.2 eV too low on average and up to 0.7 (37 faces of 16 crystals), and five elements' mean surface energies within 21% of measurement; compounds' are untested."}, "notes": ["The surface stress is rough: in our test on one face of a metal, it went from 0.8 to 1.9 N/m with the mesh and the thickness.", "The cut isn't flat, but goes round some atoms.", "The cut breaks 40.8 Al–Al (2.70 to 2.90 Å) and 16.2 Mo–Al (2.71 to 2.82 Å) bonds per nm², for the two new faces together.", "The slab's two sides differ, so its energy and stress are their means, and any pair of numbers is in the order of the terminations.", "The slab is bare and stoichiometric. A learned potential (PET-OMat) chose its cut and starting positions, from which r²SCAN relaxed it, with its middle held. A reconstruction may have been missed, and no other thickness was tried."], "values": {"mean_surface_energy_J_per_m2": 1.68, "work_function_eV": [4.06, 4.09], "mean_tensile_surface_stress_averaged_over_directions_N_per_m": 0.9, "outer_atoms_move_out_from_slab_middle_A": [{"Al": {"least": -0.32, "greatest": -0.1}}, {"Al": {"least": -0.25, "greatest": -0.1}}]}, "structure": {"cell": {"a": 4.89, "c": 43.873}, "sites": [["Mo", "2c", 0, 0, 0.1497], ["Mo", "2c", 0, 0, 0.351], ["Mo", "2d", "1/3", "2/3", 0.0496], ["Mo", "2d", "1/3", "2/3", 0.2508], ["Mo", "2d", "1/3", "2/3", 0.5496], ["Al", "2c", 0, 0, 0.0487], ["Al", "2c", 0, 0, 0.2502], ["Al", "2c", 0, 0, 0.4515], ["Al", "2d", "1/3", "2/3", 0.1502], ["Al", "2d", "1/3", "2/3", 0.3516], ["Al", "2d", "1/3", "2/3", 0.4487], ["Al", "2d", "1/3", "2/3", 0.6511], ["Al", "2d", "1/3", "2/3", 0.7498], ["Al", "2d", "1/3", "2/3", 0.8499], ["Al", "2d", "1/3", "2/3", 0.9486], ["Al", "3e", 0.6587, 0, 0], ["Al", "3f", 0.3421, 0, 0.5], ["Al", "6g", -0.0069, 0.3252, 0.6996], ["Al", "6g", -0.0076, 0.3264, 0.9001], ["Al", "6g", 0.0056, 0.6721, 0.2002], ["Al", "6g", -0.0092, 0.6661, 0.4004]], "relaxed_in": "r²SCAN", "starting_structure": "a measured one from the Crystallography Open Database", "slab": {"atoms": 180, "thickness_A": 12.6, "surface_cell": {"a": 4.89, "b": 44.14, "gamma": 86.8}}}, "ground_state": {"method": "r²SCAN", "program": "dft", "energy_above_hull_meV_per_atom": 0, "magnetic_order": "none"}, "notes_on_the_results": {"notes": ["Another cut of this face gives 1.68 J/m², as the mean of its two sides."]}, "run_times": {"this_property": ["The learned potential PET-OMat, first guess at the structure, which DFT may not use (60 atoms): 20 s on 4 vCPUs (Intel Xeon).", "The learned potential PET-OMat, screening and relaxations of candidate slabs, 7 runs: from 7 s (at most 112 atoms) to 4.0 min (at most 200 atoms, 7 faces) on 16 vCPUs (AMD EPYC), summing to 9.3 min.", "r²SCAN relaxation in a fixed cell, 5 runs (cell with vacuum): from 38 s (60 atoms, 64 k-points, 6 steps) to 5.4 min (180 atoms, 8 k-points, 6 steps) on 16 vCPUs (AMD EPYC), summing to 14 min.", "r²SCAN single point, 8 runs: from 56 s (60 atoms, 288 k-points) to 7.0 min (180 atoms, 24 k-points, cell with vacuum) on 16 vCPUs (AMD EPYC), summing to 31 min.", "Together these used 15 vCPU-hours.", "These runs were for 5 cuts of its faces together."]}}